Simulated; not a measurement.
{"formula": "Tb2Ni3Si5", "space_group": "Ibam", "property": "orbital make-up of the electronic states", "method": {"name": "r²SCAN, with Löwdin's projections of the states", "program": "our DFT code", "known_error": "In our tests on 61 crystals, our DFT code and VASP agreed within 0.05 eV on a centre and 1 point on a share nine times in ten, but another choice of orbitals often changes a share by 10 to 60% of itself, and typically moves a centre by 0.1 eV, or by 0.3 for an early metal's d and 0.7 for a metal's p."}, "notes": ["Our DFT code projects the states on free atoms' orbitals, made orthogonal by Löwdin's method, and our own script averages over energy, so counts and shares are approximate.", "A shell's centre is the mean energy of the middle 80% of its filled states, over all its element's atoms, and its marks are the means around their 10% and 90% points. Its count includes its share of the bonds, so a formally empty shell has one too.", "Energies are from the Fermi level, and states are counted down to −12 eV, or −17 for Tb 5d and Si 3p. A shell may have gaps between its marks, so its centre is a mean and needn't be a level. Weight in a distant band can pull a mark far out, and the centre too.", "Densities of states are of both spins, and are converged to about 5%, except beside narrow peaks and in dips. Those at the Fermi level are averaged over about 0.1 eV, so beside a steep edge they take in its tail.", "The rest of the states lies in shells that aren't named, such as most elements' outer s, or in no orbital, as between the atoms. Most metals' empty p shells aren't projected on, so their neighbours' counts and shares take in part of that weight.", "The d shell of Tb is wide enough to take in part of the neighbours' states, so its weight in the filled states and at the Fermi level can be too high.", "The remaining notes are on the crystal's structure and ground state.", "Tb is calculated as trivalent, with its 4f electrons held in the core, so their moment and levels are left out. Its PAW file is pslibrary's, regenerated with an added f projector that was set by agreement with VASP."], "structure": {"cell": {"a": 9.538, "b": 11.087, "c": 5.636}, "sites": [["Tb", "8j", 0.237, 0.3693, 0], ["Ni", "4a", 0, 0, 0.25], ["Ni", "8j", 0.1129, 0.6335, 0], ["Si", "4b", 0.5, 0, 0.25], ["Si", "8g", 0, 0.2356, 0.25], ["Si", "8j", 0.1503, 0.1079, 0]], "relaxed_in": "r²SCAN", "starting_structure": "a calculated one from the Materials Project"}, "values": {"filled_shells": {"Tb 5d": {"electrons_per_atom": 2.5, "centre_eV": -3.34, "lower_mark_eV": -8.6, "upper_mark_eV": -0.7}, "Ni 3d": {"electrons_per_atom": 8.9, "centre_eV": -2.82, "lower_mark_eV": -4.4, "upper_mark_eV": -1.5}, "Si 3p": {"electrons_per_atom": 2.9, "centre_eV": -4.27, "lower_mark_eV": -8.5, "upper_mark_eV": -1.3}}, "states_at_the_fermi_level_per_eV_per_atom": 0.24, "mean_states_per_eV_per_atom_in_ranges_from_the_fermi_level": {"−1.5 to 0 eV": 0.4, "−0.3 to 0 eV": 0.26, "0 to 0.3 eV": 0.25, "0 to 1.5 eV": 0.29}, "shares_at_the_fermi_level_percent": {"Si 3p": 33, "Ni 3d": 31, "Tb 5d": 23, "the rest": 12}, "states_at_the_fermi_level_per_eV_per_atom_of_its_element": {"Tb 5d": 0.28, "Ni 3d": 0.25, "Si 3p": 0.16}}, "ground_state": {"method": "r²SCAN", "program": "our DFT code", "energy_above_hull_meV_per_atom": 0, "magnetic_order_without_4f_moments": "none"}, "notes_on_the_results": {"notes": ["Within 1.5 eV of the Fermi level the density of states, per eV and atom and averaged over about 0.1 eV, is highest (0.63) at the lower end of that range. Within 1.5 eV of the Fermi level it is lowest (0.21) at +0.50 eV."]}, "run_times": {"this_property": ["Our DFT code, r²SCAN single point with density of states (20 atoms, 7×7×7 k-mesh, 13×13×13 k-mesh for the density of states): 2.3 min on 16 vCPUs (AMD EPYC)."]}}